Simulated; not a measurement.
{"formula": "MgIrZnSi", "space_group": "P-3m1", "property": "Mössbauer parameters", "of": {"nucleus": "193Ir"}, "method": {"name": "r²SCAN", "program": "dft", "known_error": "These runs use's own PAW data, which differ from the ground state's."}, "notes": ["Spin–orbit coupling is left out, which can move the gradients at and beside Ir. In our tests it moved some heavy elements' by next to nothing, and Bi's in Bi₂Se₃ by over half."], "values": {"sites": {"Ir": {"isomer_shift_mm_per_s": 0.71, "quadrupole_splitting_mm_per_s": -0.74, "Vzz_1e21_V_per_m2": -4.83, "asymmetry": 0, "Vzz_axis": "along c"}}}, "structure": {"cell": {"a": 4.108, "c": 8.527}, "sites": [["Mg", "2d", "1/3", "2/3", 0.089], ["Ir", "2d", "1/3", "2/3", 0.7426], ["Zn", "2d", "1/3", "2/3", 0.4305], ["Si", "2c", 0, 0, 0.2586]], "relaxed_in": "r²SCAN", "starting_structure": "a calculated one from the Open Quantum Materials Database"}, "ground_state": {"method": "r²SCAN", "program": "dft", "energy_above_hull_meV_per_atom": 22, "magnetic_order": "none"}, "notes_on_the_results": {"notes": ["The parameters are for atoms at rest. Velocities are for the γ ray of 73 keV. The splitting has the sign of eQVzz, for the ground level's tabulated quadrupole moment Q of +751 mb (Stone, IAEA, INDC(NDS)-0833, 2021).", "By Löwdin's projections in the DFT code, Ir's d orbitals hold 8.42 electrons, and dxy + dx²−y² − (dxz + dyz)/2 − dz² is −0.11, with z along the axis of Vzz. These counts move charge from anions to cations, so they compare only between sites with like neighbours, and to about 0.03 electron. A positive imbalance makes Vzz more positive, but uneven p orbitals, which aren't counted, often outweigh it.", "The isomer shift is against Ir metal, from the density at the nucleus by a straight line that is fitted to the measured shifts of 7 sites. So few sites make the known error itself unsure, and five of them are complex ions, which we calculated in salts of our own choice."]}, "run_times": {"this_property": ["r²SCAN single point with electric field gradients (8 atoms, 4,000 k-points): 2.2 min on 4 vCPUs (Intel Xeon).", "r²SCAN single point with electric field gradients on a coarser k-mesh as a check (8 atoms, 1,944 k-points): 16 s on 4 vCPUs (Intel Xeon).", "r²SCAN single point (8 atoms, 882 k-points): 12 s on 4 vCPUs (AMD EPYC).", "Together these used 11 vCPU-minutes."]}}